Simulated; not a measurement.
{"title": "The residual resistivity of NiSi (MnP type) with C between the sites (begun at the place that a DFT search chose), 12.0 for each 100 of all its sites", "composition, at.%": {"Ni": 44.7, "Si": 44.7, "C": 10.7}, "the perfect crystal": "NiSi (MnP type), Pnma (62)", "series": ["The residual resistivity of NiSi (MnP type) with C between the sites (begun at the place that a DFT search chose)", "The residual resistivity of NiSi (MnP type) with defects, about 12 for each 100 of all the crystal's sites", "The residual resistivity of conductors with C between the sites, about 12 for each 100 of all the crystal's sites"], "method": "The Kubo–Greenwood formula, summed by our own script on the levels and velocities of plane-wave PAW DFT in VASP 6.6.1, in r²SCAN, PBEsol and LDA, all on structures that PBEsol relaxed at 520 eV on 2×2×2 k-points. Each method has one self-consistent run on each cell, on 8 other inequivalent k-points, at 400 eV, with a Gaussian smearing of 0.1 eV and the PBE PAW datasets C, Si and Ni. These cells have no spin, since PBEsol, begun with parallel moments, had kept none over 0.15 μB by the end of its relaxation, though its iterations can lose weak ones. A periodic cell conducts perfectly by itself, so each one's conductivity, as a mean over directions, was summed with an added scattering rate η of 0.1 to 0.5 eV (a Lorentzian's half width), and fitted to 1/(ρ + aη) + cη. The result is the cells' mean ρ, and the extrapolation is our own. The atoms are at rest, so it leaves out phonons, as well as grain boundaries, surfaces, spin–orbit coupling and localisation beyond the cell.", "structures found by": "Three supercells of different shapes each had 96 Ni and 96 Si sites. In each, 23 C atoms were put at random, but at least 2.45 Å apart, on images of one place. That place is the lowest that our other runs' first search by DFT found for a lone one, as the learned potential PET-MAD then relaxed it. The potential's own search chose another. Each cell was shaken and relaxed on PET-MAD, and PBEsol then relaxed its atoms and its cell. The disorder is frozen in, and wasn't annealed. We didn't calculate whether the crystal would hold so much, or would hold it in this form, so a real film may instead have other defects, clusters or a second phase.", "our tests": "We compared about 680 of our results with about 3 defects for each 100 sites, in PBEsol, with the dilute limit by another method and program, which they needn't match exactly. In hosts with ample carriers, about 530 defects with no spin gave a median of 0.99 times that limit, with four fifths between 0.78 and 1.22 times, and all between 0.3 and 2.5. Another 70 weak scatterers, whose limit is under 5 µΩ·cm, gave 0.8 to 2.3 times, and 34 that were run with spin 0.2 to 1.9. In semimetals and other hosts with few carriers, 46 gave 0.1 to 3.3 times. That leaves out the cases that we call unresolved and ten whose guests lay in another place, and no larger amount was compared. The functionals share these errors, so their spread is no bound on them.", "lab check": "This method narrowly passed its lab check on crystals. r²SCAN (or PBEsol, for three with moments) was off by a factor of 1.32 on average, where our limit for passing is 1.35, against the measured residual resistivities of 21 crystals with 2 to 26% of vacancies or solutes. It gave 0.6 to 1.3 times the measured value, but 3.5 times for one nitride whose perfect crystal is unstable. It put in the right order all ten pairs that differ only in amount, and whose measured values differ by over 20%. None had interstitials or exchanged atoms, and none was of NiAl, TiN, Ru, Mo, Rh or Ir.", "doubts": ["Some of these results are doubtful; see the notes after them."], "results": {"r²SCAN": {"the residual resistivity, in µΩ·cm": 199, "the same from each cell alone, µΩ·cm": [187, 212, 199], "the same from η of 0.2 to 0.6 eV, µΩ·cm": 202, "the same for the perfect crystal, which should give zero, µΩ·cm": 0.9, "states at the Fermi level, per eV and atom": 0.31, "the perfect crystal's states there": 0.26}, "PBEsol": {"the residual resistivity, in µΩ·cm": 189, "the same from each cell alone, µΩ·cm": [179, 201, 188], "the same from η of 0.2 to 0.6 eV, µΩ·cm": 192, "the same for the perfect crystal, which should give zero, µΩ·cm": 0.9, "states at the Fermi level, per eV and atom": 0.34, "the perfect crystal's states there": 0.27}, "LDA": {"the residual resistivity, in µΩ·cm": 187, "the same from each cell alone, µΩ·cm": [177, 198, 186], "the same from η of 0.2 to 0.6 eV, µΩ·cm": 190, "the same for the perfect crystal, which should give zero, µΩ·cm": 0.9, "states at the Fermi level, per eV and atom": 0.34, "the perfect crystal's states there": 0.27}}, "the methods' range, as % of their mean": 6, "the resistivity over the number of defects for each 100 of all the sites, µΩ·cm": {"r²SCAN": 17, "PBEsol": 16, "LDA": 16}, "each element's rough share of the states at the Fermi level within the atoms' spheres, in r²SCAN, %": {"Ni": 79, "Si": 15, "C": 6}, "cells with as many guests that began elsewhere (each has its own random arrangements)": {"begun at the place that a learned potential chose": {"r²SCAN": {"their mean energy over these cells', eV for each guest": -0.03, "the residual resistivity, in µΩ·cm": 209}, "PBEsol": {"their mean energy over these cells', eV for each guest": 0.04, "the residual resistivity, in µΩ·cm": 199}, "LDA": {"their mean energy over these cells', eV for each guest": 0.04, "the residual resistivity, in µΩ·cm": 197}}}, "the relaxed cells, in PBEsol": {"density, g/cm³": 5.83, "the perfect crystal's density, g/cm³": 6.09, "swelling over the perfect crystal with as many sites, % by volume (unsure by 0.5 points or more)": 7.8, "a guest's mean number of host atoms within 1.25 times its distance from the second nearest": {"Si": 2.8, "Ni": 3.0}, "the largest principal strain of any cell against the perfect crystal, at equal volumes, % (unsure by up to 2 points)": 5.8, "rms move of the atoms from their sites, Å": 0.29, "shortest and typical distance from an atom of the first element to the nearest of the second, Å": {"C–C": [3.0, 3.5], "C–Ni": [1.88, 1.94], "C–Si": [1.81, 1.85], "Ni–Ni": [2.45, 2.59], "Ni–Si": [2.18, 2.27], "Si–Si": [2.46, 2.63]}}, "the first cell": {"vectors, Å": [[-0.013, 7.279, -11.574], [-10.224, -6.833, -5.53], [-10.258, 6.881, 5.535]], "atoms, Å": [["C", -7.7, 9.56, -6.53], ["C", -12.8, 2.57, -0.7], ["C", -7.74, 0.8, -5.0], ["C", -5.21, 8.32, -9.4], ["C", -2.58, 7.95, -10.92], ["C", -10.25, -0.89, -7.92], ["C", -12.79, 6.46, -0.67], ["C", -15.46, 2.96, -2.16], ["C", -15.23, 1.31, -9.31], ["C", -17.87, 6.56, -12.16], ["C", -17.79, 2.81, -6.56], ["C", -2.63, 6.53, -6.45], ["C", -7.78, 4.37, -5.17], ["C", -10.27, -1.19, -2.31], ["C", -5.13, -0.14, -7.82], ["C", -15.22, -0.86, -2.16], ["C", -12.74, 9.79, -6.68], ["C", -15.28, 5.06, -9.27], ["C", -10.36, 4.83, -3.63], ["C", -7.54, -2.81, -5.04], ["C", -10.2, 10.19, -8.21], ["C", -12.81, 6.01, -6.54], ["C", -10.21, 8.05, 2.04], ["Si", -14.37, 0.91, -5.27], ["Si", -13.64, 2.71, -2.44], ["Si", -10.98, 2.48, -0.63], ["Si", -11.94, 0.95, -3.62], ["Si", -14.02, 1.09, 0.32], ["Si", -13.83, 9.84, -8.23], ["Si", -10.95, 9.93, -6.46], ["Si", -12.03, 8.14, -9.36], ["Si", -14.35, 4.74, -10.97], ["Si", -13.9, 6.14, -8.24], ["Si", -10.99, 6.44, -6.52], ["Si", -11.77, 4.65, -9.29], ["Si", -14.15, 4.64, -5.42], ["Si", -13.57, 6.47, -2.46], ["Si", -10.96, 6.16, -0.61], ["Si", -12.19, 4.6, -3.48], ["Si", -14.61, 4.37, 0.57], ["Si", -3.45, -0.79, -2.2], ["Si", -1.33, 6.64, -11.81], ["Si", -11.46, 4.23, 2.35], ["Si", -14.57, 8.07, -5.32], ["Si", -3.49, 2.96, -8.15], ["Si", -11.07, 9.81, -0.79], ["Si", -11.86, 8.19, -3.45], ["Si", -9.39, -2.63, -5.06], ["Si", -8.42, -1.01, -2.24], ["Si", -6.04, 6.35, -12.02], ["Si", -6.6, -2.73, -3.27], ["Si", -9.25, 1.26, -10.99], ["Si", -8.55, 2.94, -8.12], ["Si", -6.55, 3.21, -6.21], ["Si", -6.44, 1.07, -8.94], ["Si", -9.55, 1.08, -5.31], ["Si", -8.65, 2.56, -2.26], ["Si", -6.11, 2.75, -0.69], ["Si", -6.73, 0.88, -3.28], ["Si", -9.31, 0.78, 0.26], ["Si", -8.41, 9.79, -8.35], ["Si", -5.87, 9.67, -6.42], ["Si", -7.03, 8.04, -9.46], ["Si", -9.28, 4.49, -10.96], ["Si", -8.94, 6.29, -8.45], ["Si", -5.95, 6.25, -6.28], ["Si", -6.79, 4.65, -9.24], ["Si", -9.6, 4.56, -5.32], ["Si", -8.92, 6.08, -2.61], ["Si", -6.18, 6.07, -0.59], ["Si", -6.8, 4.58, -3.49], ["Si", -9.39, 4.29, 0.42], ["Si", -8.57, 5.96, 3.25], ["Si", -16.04, 6.59, -12.05], ["Si", -6.69, 4.39, 2.3], ["Si", -9.0, 8.23, -5.54], ["Si", -8.72, 9.76, -2.5], ["Si", -16.0, 2.58, -6.3], ["Si", -6.88, 8.06, -3.66], ["Si", -9.21, 7.87, 0.36], ["Si", -19.1, 2.47, -2.5], ["Si", -16.52, 2.84, -0.56], ["Si", -17.15, 1.08, -3.5], ["Si", -9.56, 11.64, -5.23], ["Si", -18.89, 6.44, -8.1], ["Si", -16.2, 6.27, -6.34], ["Si", -17.09, 4.81, -8.93], ["Si", -3.75, 0.82, -5.13], ["Si", -3.63, 2.74, -2.53], ["Si", -10.97, -4.3, -6.06], ["Si", -1.8, 1.01, -3.38], ["Si", -4.37, 0.86, 0.47], ["Si", -14.02, 2.88, -14.0], ["Si", -11.15, 2.88, -11.75], ["Si", -11.92, 1.39, -14.78], ["Si", -4.26, 4.63, -10.93], ["Si", -3.57, 6.1, -8.03], ["Si", -11.02, -0.37, -11.92], ["Si", -1.62, 4.53, -9.0], ["Si", -4.29, 4.36, -5.25], ["Si", -13.59, -0.9, -7.97], ["Si", -11.24, -0.73, -6.3], ["Si", -11.6, -2.28, -8.83], ["Si", -14.46, -2.43, -5.29], ["Si", -13.43, -1.09, -2.45], ["Si", -11.32, 6.29, -12.29], ["Si", -11.59, -2.56, -3.27], ["Si", -14.16, 0.92, -10.93], ["Si", -13.98, 2.48, -8.22], ["Si", -11.21, 2.75, -6.22], ["Si", -11.99, 1.15, -9.11], ["Si", -19.51, 0.69, 0.52], ["Si", -8.48, 2.83, -13.79], ["Si", -5.99, 2.92, -11.91], ["Si", -17.01, 8.01, -9.11], ["Si", -9.34, -2.12, -10.83], ["Si", -8.43, -0.51, -8.17], ["Si", -6.07, -0.3, -6.06], ["Si", -16.99, 4.54, -3.45], ["Ni", -15.37, 1.04, -1.9], ["Ni", -12.94, 2.77, -4.64], ["Ni", -10.38, 2.73, -3.92], ["Ni", -12.69, 0.76, -1.47], ["Ni", -15.32, 8.04, -7.59], ["Ni", -12.9, 2.92, 1.25], ["Ni", -10.32, 2.33, 1.51], ["Ni", -12.87, 7.92, -7.08], ["Ni", -15.26, 4.36, -7.44], ["Ni", -12.78, 6.38, -10.54], ["Ni", -10.37, 6.45, -10.13], ["Ni", -12.75, 4.17, -7.21], ["Ni", -15.37, 4.83, -1.77], ["Ni", -12.91, 6.57, -4.65], ["Ni", -10.28, 6.74, -4.35], ["Ni", -12.86, 4.54, -1.19], ["Ni", -5.07, 4.66, -13.19], ["Ni", -12.82, 5.78, 1.22], ["Ni", -10.26, 6.08, 1.62], ["Ni", -12.87, 11.71, -6.98], ["Ni", -5.1, 1.66, -7.03], ["Ni", -12.91, 9.78, -4.77], ["Ni", -10.31, 9.71, -4.24], ["Ni", -12.68, 8.32, -1.35], ["Ni", -10.12, 4.29, -13.11], ["Ni", -7.63, -0.99, -4.4], ["Ni", -5.07, -0.63, -3.89], ["Ni", -7.56, 4.56, -12.59], ["Ni", -10.23, 1.13, -7.52], ["Ni", -7.68, 2.83, -10.33], ["Ni", -5.23, 2.92, -9.67], ["Ni", -7.65, 1.26, -6.89], ["Ni", -10.16, 0.8, -1.99], ["Ni", -7.75, 2.6, -4.35], ["Ni", -5.15, 2.52, -4.17], ["Ni", -7.57, 0.84, -1.12], ["Ni", -10.28, 8.15, -7.85], ["Ni", -7.76, 2.67, 0.98], ["Ni", -5.25, 2.86, 1.45], ["Ni", -7.65, 7.71, -7.28], ["Ni", -10.24, 4.44, -7.51], ["Ni", -7.83, 6.28, -10.64], ["Ni", -5.24, 6.32, -9.74], ["Ni", -7.72, 4.96, -7.14], ["Ni", -10.2, 4.27, -1.76], ["Ni", -7.73, 6.34, -4.82], ["Ni", -5.15, 6.14, -4.08], ["Ni", -7.71, 4.44, -1.28], ["Ni", -10.31, 12.01, -7.4], ["Ni", -7.78, 5.99, 1.05], ["Ni", -15.45, -0.63, -4.04], ["Ni", -7.75, 11.51, -6.94], ["Ni", -10.14, 7.96, -1.86], ["Ni", -7.84, 10.07, -4.63], ["Ni", -15.52, 3.18, -9.78], ["Ni", -7.64, 7.72, -1.47], ["Ni", -10.26, 7.46, 3.94], ["Ni", -18.02, 2.95, -4.67], ["Ni", -15.51, 2.6, -4.09], ["Ni", -17.9, 1.09, -1.24], ["Ni", -20.42, 4.73, -7.53], ["Ni", -18.11, 6.28, -10.28], ["Ni", -15.23, 6.9, -10.01], ["Ni", -17.89, 4.77, -6.81], ["Ni", -5.08, 0.86, -1.68], ["Ni", -2.58, 2.82, -4.68], ["Ni", -10.26, -3.84, -9.74], ["Ni", -2.54, 1.25, -1.25], ["Ni", -5.05, 7.84, -7.53], ["Ni", -12.78, -4.11, -4.59], ["Ni", -10.22, -4.39, -3.78], ["Ni", -12.79, 1.58, -12.69], ["Ni", -5.16, 4.45, -7.52], ["Ni", -2.68, 6.13, -10.08], ["Ni", -10.4, -0.38, -15.09], ["Ni", -2.49, 4.49, -6.75], ["Ni", -5.16, 4.48, -1.93], ["Ni", -12.8, -0.91, -10.13], ["Ni", -10.29, -0.28, -9.76], ["Ni", -12.68, -2.65, -6.73], ["Ni", -15.3, 4.58, -13.1], ["Ni", -12.84, -0.95, -4.67], ["Ni", -10.34, -0.7, -4.18], ["Ni", -12.75, 4.4, -12.62], ["Ni", -15.27, 0.65, -7.44], ["Ni", -12.9, 2.88, -10.37], ["Ni", -10.27, 2.81, -9.61], ["Ni", -12.75, 1.03, -6.86], ["Ni", -10.17, 1.36, -13.18], ["Ni", -7.71, -4.61, -4.35], ["Ni", -15.41, 2.38, 1.6], ["Ni", -7.54, 1.19, -12.44], ["Ni", -9.98, -2.67, -7.22], ["Ni", -7.68, -0.48, -10.32], ["Ni", -15.42, 6.1, -4.17], ["Ni", -7.53, -2.05, -6.8]]}, "notes_on_the_results": {"doubts": ["A cell changed its shape by 6%, which a film's surroundings might not allow.", "A relaxation stopped early, with forces of up to 0.12 eV/Å and pressures of up to 0.1 GPa."]}, "run_times": ["relaxations with the learned potential PET-MAD, and not DFT, 5 runs (57 to 215 atoms): 23 to 281 s each on 4 vCPUs (AMD EPYC).", "PBEsol test for moments, in VASP, 4 runs (192 to 215 atoms): 892 to 1,846 s each on 32 vCPUs (AMD EPYC, Intel Xeon).", "PBEsol relaxation, in VASP, 10 runs (192 to 215 atoms): 2,892 to 8,490 s each on 32 vCPUs (AMD EPYC, Intel Xeon).", "r²SCAN single point with optical matrix elements, in VASP, 6 runs (192 to 215 atoms): 1,373 to 3,360 s each on 32 vCPUs (AMD EPYC, Intel Xeon).", "PBEsol single point with optical matrix elements, in VASP, 6 runs (192 to 215 atoms): 1,057 to 3,132 s each on 32 vCPUs (AMD EPYC, Intel Xeon).", "LDA single point with optical matrix elements, in VASP, 6 runs (192 to 215 atoms): 983 to 3,367 s each on 32 vCPUs (AMD EPYC)."]}